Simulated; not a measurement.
{"defect": "a vacancy of O", "place": "4.2 Å from the electrode's outer plane at interface 2, in the monoclinic ZrO₂", "stack": "monoclinic ZrO₂(010) between TiN(001) electrodes with 5.5 more O per nm²", "series": ["A vacancy of O (3-fold in the interior), in a stack of monoclinic ZrO₂(010) between TiN(001) electrodes with 5.5 more O per nm², by its depth"], "model": "The clean cell has 300 atoms and an area of 108 Å², with sides of 10.7 and 10.8 Å. It repeats the electrode and the oxide with no vacuum, so it's a shorted capacitor with two interfaces, whose outer planes of metal are 22.0 Å apart. The electrode is 5 atomic planes of rock-salt TiN(001). It's strained by +3.3% and −2.3% in the plane, to fit the oxide, which has r²SCAN's lattice. The oxide has 6 O atoms beyond its formula for each interface. From interface 1 to 2, its planes of 8 cations have 14, 16, 16, 16, 16, 16, 16 and 14 O atoms before, between and after them. The learned potential PET-MAD annealed its faces from 2200 K, with springs that kept the electrode whole and the layers from mixing. r²SCAN took the lowest of 3 such stacks, tried 14 local disturbances on it (none of the last round lowered it by over 0.06 eV), and relaxed its atoms and period. It is one model, and a real interface has many structures.", "method": "Plane-wave PAW DFT, with waves that fade out about a cutoff of 510 eV and end at 561, a shifted 2×2×1 k-mesh and 0.2 eV of Gaussian smearing, extrapolated to none. The meta-GGA r²SCAN and the screened hybrid HSE06 each relaxed all the atoms, and the meta-GGA LAK is a single point on r²SCAN's structures. Each functional's last run had a search for lower electronic states, and a free spin unless a note says otherwise. A hybrid gives the oxide the widest gap of these, and is the least suited to the metal. The learned potential PET-MAD relaxed 9 starts at this site. r²SCAN relaxed 2 of the resulting forms and the unrelaxed site, and then the lowest with its ions moved as for a higher and a lower charge. HSE06 began from r²SCAN's lowest, from any near rival of another charge, from the unrelaxed site, and with those moves if a level lay near the Fermi level. Before r²SCAN's lowest form was chosen, another learned potential relaxed 64 distortions of the best so far, and r²SCAN relaxed 2 of the new forms that it gave. The lattice is the clean stack's. Every formation energy includes r²SCAN's step to a 4×4×1 mesh, which is +0.16 eV. The oxide's band edges are its bulk's in the same functional, lined up by the potential at its inner atoms. The cell is neutral, so any charge on the defect comes from the electrodes, whose Fermi level sets it. Every value is for this cell's 9.2 × 10¹³ defects per cm², with no correction to a lone defect. Inside the oxide that density favours smaller charges, lowers a positive defect's levels and raises a negative one's. No value has vibrations or temperature.", "known_errors": "Against 10 measured barriers for electrons, in stacks with stoichiometric interfaces, HSE06 was 1.34 eV off on average (42% of their size), mostly too low. That failed our check, as it did no better between like cases than predicting no change. Against 8 measured barriers for electrons, in stacks with oxidised interfaces, HSE06 was 0.80 eV off on average (25% of their size), mostly too low. That failed our check, as it did no better between like cases than predicting no change. A defect's shift of the barrier had the measured sign in 9 of 9 cases in HSE06, as a median over sites, though 7 of those medians were under 0.1 eV. No formation energy or size of a shift was checked. Where this model's barriers differ from a real gate's, a defect inside the oxide can take another charge there, and its energy differs by about its charge times that. In r²SCAN, doubling the cell's area (at one k-point) lowered the formation energies of charged defects inside the oxide by 0.07 to 0.21 eV in HfO₂ (four cases, averaging 3.5% of their mean size) and by 0.4 to 0.5 eV in SiO₂ (three, 23%). It moved two in amorphous Al₂O₃ by −0.1 and +0.7 eV, the second of which had rebuilt the small cell's glass, and two at an interface by up to 0.06 eV. A harder search, from other random starts, agreed within 0.02 eV in 22 of 23 sampled cases, and lowered one O vacancy in a glass by 1.4 eV (23%). Both used only PET-MAD. Further starts from another learned potential lowered 5 of 50 cases by over 0.1 eV, by a median of 0.4 eV (19%) and up to 4.8, and the method says whether this case had those. No search annealed, so a lower form can still be missed, above all in a glass.", "conventions": "A formation energy exchanges atoms with O₂ molecules. Edges and peaks count from the Fermi level, and the near atoms' places from the defect, with z rising through the oxide from interface 1 to 2. The barrier runs from the Fermi level to the oxide's conduction edge, and HSE06's is for its own relaxed stack. The bands' shift fades towards a far electrode because the two are shorted. The barrier's shift follows that of the bands back to the nearer interface, and a positive one raises the electrode's effective work function. A peak is one in the density of Kohn–Sham states on the oxide's atoms near the defect, between −5 and +2.8 eV, and isn't a charge transition level. An orbital of both spins that lay wholly on those atoms would count as two states. The energy of moving this site's O atom elsewhere is the vacancy's formation energy plus that of the O in its new place, in a separate cell with r²SCAN's structure, so the two don't interact. A negative scavenging energy means that the electrode's interior would take it. An O that is added at the interface often takes another's site and pushes that one along it or into the oxide, so its energy depends on this model's structure.", "the_site_in_the_clean_stack_in_r²SCAN": [{"atom": "O269", "bonds_angstrom": ["Zr 2.08", "Zr 2.08", "Zr 2.16"], "bader_charge": -1.31}], "formation_energy_eV": {"HSE06": 4.32, "LAK": 4.68, "r²SCAN": 4.57}, "scavenging_energies_eV": {"on an inner site of the electrode's N, which is pushed towards the interface or into it": {"HSE06": 3.4, "LAK": 3.99, "r²SCAN": 3.71}, "in a vacancy of N that the electrode already has": {"HSE06": -0.13, "LAK": -0.05, "r²SCAN": -0.28}}, "moving_its_O_to_the_nearer_interface_eV": {"HSE06": 2.72, "LAK": 2.73, "r²SCAN": 2.71}, "electron_barrier_of_the_clean_interface_eV": {"HSE06": 1.73, "LAK": 1.55, "r²SCAN": 1.52}, "shift_of_that_barrier_eV": {"HSE06": -0.34, "LAK": -0.35, "r²SCAN": -0.35}, "agreement_of_the_functionals": {"formation_energy": "the same sign in all, with a spread of 0.36 eV, or 8% of its mean size", "shift_of_the_barrier": "the same sign in all, with a spread of 0.01 eV, or 3% of its mean size"}, "relaxed_structure": {"HSE06": {"bonds_angstrom": {"Zr254": {"O246": 2.05, "O238": 2.07, "O264": 2.09, "O258": 2.11, "O268": 2.14, "O242": 2.18}, "Zr273": {"O285": 1.92, "O281": 2.02, "O298": 2.1, "O257": 2.11, "O264": 2.18, "O267": 2.23}, "Zr277": {"O281": 1.9, "O299": 2.02, "O288": 2.06, "O266": 2.07, "O261": 2.17, "Ti15": 3.56}}, "distances_across_the_vacancy_angstrom": {"Zr254–Zr273": {"now": 3.66, "clean": 3.35}, "Zr273–Zr277": {"now": 3.69, "clean": 3.37}, "Zr254–Zr277": {"now": 4.47, "clean": 4.05}}, "broken_bonds_angstrom": {"Ti15–O281": 3.5}, "largest_move_of_a_host_atom_angstrom": {"within 5 Å": 1.34, "beyond": 0.14}, "near_atoms_angstrom": {"O281": [-0.18, 0.1, 1.14], "Zr273": [-1.65, -1.27, 0.9], "Zr254": [1.15, -1.37, -1.45], "Zr277": [0.05, 1.99, 1.28], "O264": [-0.33, -2.42, -0.4], "O246": [0.93, 0.45, -2.37], "O258": [2.6, -0.19, -0.49], "O257": [-2.59, -0.18, -0.64], "O261": [-1.36, 2.4, -0.32], "O266": [1.29, 2.57, -0.27], "O298": [-0.59, -2.57, 2.17], "Zr249": [-2.61, 1.5, -1.81], "Zr250": [2.71, 1.49, -1.77], "O268": [2.31, -2.72, -0.26], "O242": [-0.24, -2.2, -2.93], "O286": [2.13, -2.03, 2.24], "O233": [-1.66, 0.46, -3.29], "O285": [-2.74, -0.91, 2.45], "O288": [1.74, 2.62, 2.28], "O299": [-1.45, 2.89, 2.29], "O267": [-3.1, -2.65, -0.09], "O238": [2.41, -2.16, -2.9], "Ti15": [-0.15, 0.69, 4.59]}}, "r²SCAN": {"bonds_angstrom": {"Zr254": {"O246": 2.05, "O238": 2.06, "O264": 2.08, "O258": 2.11, "O268": 2.15, "O242": 2.18}, "Zr273": {"O285": 1.92, "O281": 2.05, "O257": 2.1, "O298": 2.1, "O264": 2.18, "O267": 2.28}, "Zr277": {"O281": 1.91, "O299": 2.01, "O288": 2.07, "O266": 2.1, "O261": 2.18}}, "distances_across_the_vacancy_angstrom": {"Zr254–Zr273": {"now": 3.69, "clean": 3.34}, "Zr273–Zr277": {"now": 3.71, "clean": 3.35}, "Zr254–Zr277": {"now": 4.66, "clean": 4.06}}, "broken_bonds_angstrom": {"Ti15–O281": 2.94}, "largest_move_of_a_host_atom_angstrom": {"within 5 Å": 0.85, "beyond": 0.14}}}, "other_minima_without_the_electronic_search": {"HSE06": [{"eV_higher": 0.81}], "r²SCAN": [{"eV_higher": 0.62}]}, "electrons": {"HSE06": {"oxide_edges_nearest_the_defect_in_the_clean_stack_eV": {"valence": -3.49, "conduction": 1.72}, "those_edges_as_the_layer_of_defects_shifts_them_eV": {"valence": -3.68, "conduction": 1.53}, "peaks_that_it_adds_in_that_gap": "none found", "bader_electrons_gained_by_the_electrode": 0.93, "bader_charges": {"Zr254": 2.71, "Zr273": 2.71, "Zr277": 2.64}, "their_changes_from_the_clean_stack": {"Zr254": -0.02, "Zr273": -0.01, "Zr277": -0.06}, "spin_on_the_near_atoms_muB": 0.0, "shift_of_the_oxide's_bands_eV_by_distance_from_that_interface": {"5 Å": -0.2, "9 Å": -0.22, "12 Å": -0.17, "15 Å": -0.12, "18 Å": -0.07}}, "LAK": {"oxide_edges_nearest_the_defect_in_the_clean_stack_eV": {"valence": -2.75, "conduction": 1.53}, "those_edges_as_the_layer_of_defects_shifts_them_eV": {"valence": -2.95, "conduction": 1.34}, "peaks_that_it_adds_in_that_gap": "none found", "bader_electrons_gained_by_the_electrode": 0.9, "bader_charges": {"Zr254": 2.68, "Zr273": 2.7, "Zr277": 2.62}, "their_changes_from_the_clean_stack": {"Zr254": -0.04, "Zr273": -0.01, "Zr277": -0.06}, "spin_on_the_near_atoms_muB": 0.0, "shift_of_the_oxide's_bands_eV_by_distance_from_that_interface": {"5 Å": -0.21, "9 Å": -0.23, "12 Å": -0.18, "15 Å": -0.13, "18 Å": -0.08}}, "r²SCAN": {"oxide_edges_nearest_the_defect_in_the_clean_stack_eV": {"valence": -2.65, "conduction": 1.5}, "those_edges_as_the_layer_of_defects_shifts_them_eV": {"valence": -2.84, "conduction": 1.31}, "peaks_that_it_adds_in_that_gap": "none found", "bader_electrons_gained_by_the_electrode": 0.87, "bader_charges": {"Zr254": 2.65, "Zr273": 2.66, "Zr277": 2.59}, "their_changes_from_the_clean_stack": {"Zr254": -0.03, "Zr273": -0.01, "Zr277": -0.06}, "spin_on_the_near_atoms_muB": 0.0, "shift_of_the_oxide's_bands_eV_by_distance_from_that_interface": {"5 Å": -0.21, "9 Å": -0.23, "12 Å": -0.18, "15 Å": -0.13, "18 Å": -0.08}}}, "run_times": ["search of the defect's forms with the learned potential PET-MAD, 5 runs (299 to 301 atoms): 90 to 532 s each on 16 vCPUs (AMD EPYC, Intel Xeon).", "relaxation with r²SCAN, 17 runs (299 to 301 atoms): 106 to 980 s each on 16 vCPUs (AMD EPYC, Intel Xeon).", "single point with r²SCAN, 13 runs (299 to 301 atoms): 220 to 2,139 s each on 32 vCPUs (AMD EPYC, Intel Xeon).", "relaxation with r²SCAN, 7 runs (299 atoms): 344 to 899 s each on 32 vCPUs (AMD EPYC, Intel Xeon).", "relaxations with a learned potential, and not DFT, 5 runs (299 to 301 atoms): 10 to 15 s each on one shared H100.", "single point with HSE06, 5 runs (299 to 301 atoms): 222 to 890 s each on one H200.", "relaxation with HSE06 (300 atoms): 44 s on one H200.", "single point with HSE06, 2 runs (299 to 300 atoms): 235 to 261 s each on one H100.", "relaxation with HSE06, 3 runs (299 atoms): 3,219 to 5,462 s each on 60 vCPUs (AMD EPYC, Intel Xeon).", "relaxation with HSE06 (299 atoms): 54 s on one H100.", "single point with LAK, 7 runs (299 to 301 atoms): 577 to 1,252 s each on 32 vCPUs (AMD EPYC, Intel Xeon).", "survey of an interstitial's places with the learned potential PET-MAD, 2 runs (301 atoms): 119 to 173 s each on 16 vCPUs (AMD EPYC).", "single point with PBEsol, 5 runs (299 to 301 atoms): 418 to 736 s each on 32 vCPUs (AMD EPYC)."]}